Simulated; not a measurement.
{"formula": "Ta6RhIr", "space_group": "Pm-3", "property": "plasma frequency and Fermi velocity", "method": {"name": "r²SCAN", "program": "The DFT code and BoltzTraP2 26.3.1", "known_error": "In our tests on 28 metals, its plasma frequencies missed the measured ones by 13% in the median and were mostly too high, most of all in the magnets Fe and FeSn, at 1.7 and 2.6 times the measured."}, "notes": ["BoltzTraP2 interpolated the bands from 90 irreducible k-points. The sums over the Fermi surface are at 300 K, without spin–orbit coupling. The plasma frequency is Drude's, unscreened. All electrons are taken to have one mean free path λ, which isn't calculated. Correlations that make electrons heavier are left out."], "structure": {"cell": {"a": 5.139}, "sites": [["Ta", "6f", 0.2503, 0, 0.5], ["Rh", "1a", 0, 0, 0], ["Ir", "1b", 0.5, 0.5, 0.5]], "relaxed_in": "r²SCAN", "starting_structure": "a calculated one from the Open Quantum Materials Database"}, "values": {"plasma_frequency_eV": 3.82, "rms_fermi_velocity_1e5_m_per_s": 5.45, "resistivity_times_mean_free_path_1e-16_ohm_m2": 18.6}, "ground_state": {"method": "r²SCAN", "program": "dft", "energy_above_hull_meV_per_atom": 1, "magnetic_order": "none"}, "notes_on_the_results": {"notes": ["On their own k-mesh, these sums have 0.32 states per eV and atom at the Fermi level."]}, "run_times": {"this_property": ["r²SCAN single point with band energies, 2 runs (8 atoms, 432 k-points): 11 s (bands at 45 k-points) and 15 s (bands at 90 k-points) on 4 vCPUs (AMD EPYC).", "r²SCAN single point with band energies (8 atoms, 432 k-points, bands at 320 k-points): 12 s on 16 vCPUs (AMD EPYC).", "BoltzTraP2, band interpolation and Boltzmann transport, 2 runs (8 atoms, 5 bands): 4 s (45 irreducible k-points) and 4 s (90 irreducible k-points) on 4 vCPUs (Intel Xeon).", "Together these used 5.5 vCPU-minutes."]}}